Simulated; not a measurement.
{"formula": "Sb2TeS2", "space_group": "R-3m", "property": "electronic permittivity and Born charges", "method": {"name": "HSE06 perturbation theory, with the ions held, on the structure from r²SCAN+rVV10", "program": "dft", "known_error": "In our tests of HSE06 on 19 crystals without moments, the electronic permittivity was typically 2% from the measured one, and at worst 35% too low."}, "notes": ["The indices and the reflectance, at normal incidence, hold well below the gap and above the vibrations, and the polarisability is by Clausius and Mossotti's relation. A single permittivity is a mean over directions, and the single index and the reflectance follow from the mean electronic permittivity. The principal indices are listed lowest first, and the birefringence is their spread.", "Tensors have x along a and y in the plane of a and b, and a Born tensor is that of the atom at its site's listed position, with a row for each direction of the field.", "The structure's stability wasn't tested in HSE06.", "The values leave out spin–orbit coupling.", "The remaining notes are on the crystal's structure and ground state.", "Without spin–orbit coupling, a narrow gap in r²SCAN+rVV10 of a compound of Sb, Te, Hg or Tl can be too wide as well as too narrow.", "With spin–orbit coupling a gap in r²SCAN+rVV10 is usually too narrow, so it needn't be nearer the real one than the gap without."], "caution": "Some of these results are doubtful; see the notes after them.", "structure": {"cell": {"a": 4.026, "c": 28.829}, "sites": [["Sb", "6c", 0, 0, 0.4063], ["Te", "3a", 0, 0, 0], ["S", "6c", 0, 0, 0.2137]], "relaxed_in": "r²SCAN+rVV10", "starting_structure": "a calculated one from the Alexandria database"}, "values": {"electronic_permittivity": 19.2, "refractive_index": 4.38, "principal_refractive_indices": [3.257, 4.844, 4.844], "birefringence": 1.587, "reflectance_below_the_gap": 0.395, "electronic_polarisability_Å3_per_formula_unit": 27.6, "electronic_permittivity_tensor": [[23.5, 0, 0], [0, 23.5, 0], [0, 0, 10.6]], "born_charges_e": [{"site": "Sb", "mean": 6.41, "tensor": [[8.4, 0, 0], [0, 8.4, 0], [0, 0, 2.41]]}, {"site": "Te", "mean": -3.75, "tensor": [[-4.27, 0, 0], [0, -4.27, 0], [0, 0, -2.71]]}, {"site": "S", "mean": -4.53, "tensor": [[-6.27, 0, 0], [0, -6.27, 0], [0, 0, -1.05]]}]}, "ground_state": {"method": "r²SCAN+rVV10", "program": "dft", "energy_above_hull_meV_per_atom": 109, "magnetic_order": "none"}, "notes_on_the_results": {"notes": ["Those differ slightly, which adds to the error of any difference between the runs, and can by itself fail a check.", "The field's first k-mesh was too coarse, so HSE06's response is from a finer one.", "Where the gap without exact exchange is narrow or closed, as it is here, HSE06's electronic permittivity can be far off.", "The remaining notes are on the crystal's structure and ground state.", "Another structure of this formula, one built by analogy with a form of Sb₂TeSe₂, in space group R3m, lies 65 meV per atom below the crystal."]}, "run_times": {"this_property": ["HSE06 single point (5 atoms, 100 k-points): 10 s on 16 vCPUs (AMD EPYC).", "HSE06 DFPT permittivity and Born charges with their ground state (5 atoms, 100 k-points): 9.2 min on 16 vCPUs (AMD EPYC).", "r²SCAN DFPT permittivity and Born charges with their ground state (5 atoms, 100 k-points): 90 s on 4 vCPUs (AMD EPYC).", "r²SCAN DFPT permittivity and Born charges with their ground state (5 atoms, 200 k-points, 675-point k-mesh for the density and further k-points of its own for the field's response): 45 s on 16 vCPUs (AMD EPYC).", "HSE06 DFPT permittivity and Born charges with their ground state (5 atoms, 392 k-points, further k-points of its own for the field's response): 2.3 min on 32 vCPUs (AMD EPYC).", "Together these used 4.0 vCPU-hours."]}}